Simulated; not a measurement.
{"formula": "Cs3Sm2AcSe6", "space_group": "C2/m", "property": "refractive index and optical absorption", "method": {"name": "r²SCAN+rVV10 by independent particles, moved to HSE06's gap, without excitons, local fields, phonons or spin–orbit coupling", "program": "our DFT code", "known_error": "We have no test with 4f electrons held in the core, and in our tests on 54 other crystals with direct gaps over 1.2 eV, it missed the refractive index measured below the gap by 3% on average."}, "notes": ["The 4f electrons of Sm are held in the core, so every transition from or to them is missing, and the real crystal can absorb light below these onsets.", "The onsets share the error of HSE06's gap. In our tests on six semiconductors with 4f electrons in the core, HSE06's gap was narrower than the measured one, mostly an edge of absorption, by 0.35 eV on average and by up to 0.6.", "Coordinates of k are in the reciprocal axes of the conventional cell.", "The remaining notes are on the crystal's structure and ground state.", "Sm is calculated as trivalent, with its 4f electrons held in the core, so their moment and levels are left out. Its PAW file is pslibrary's, regenerated with an added f projector that was set by agreement with VASP.", "Sm's empty 4f level may really lie below the conduction band, and narrow the gap.", "The gap in r²SCAN+rVV10 is usually too narrow, unless a real 4f level lies inside it.", "With spin–orbit coupling a gap in r²SCAN+rVV10 is usually too narrow, so it needn't be nearer the real one than the gap without.", "The ground state's values with spin–orbit coupling are our DFT code's without it, plus the changes that VASP finds in r²SCAN, since our DFT code can't add it with our PAW files that hold 4f electrons in the core."], "caution": "Some of these results are doubtful; see the notes after them.", "structure": {"cell": {"a": 7.611, "b": 13.182, "c": 8.717, "beta": 106.94}, "sites": [["Cs", "2a", 0, 0, 0], ["Cs", "4g", 0, 0.3363, 0], ["Sm", "4h", 0, 0.1669, 0.5], ["Ac", "2d", 0, 0.5, 0.5], ["Se", "4i", 0.2157, 0, 0.6917], ["Se", "8j", 0.2386, 0.3259, 0.6932]], "relaxed_in": "r²SCAN+rVV10", "starting_structure": "a calculated one from the Alexandria database"}, "values": {"refractive_index_at_long_wavelengths": 2.24, "electronic_permittivity": 5.02, "refractive_index_at_589_nm": 2.38, "refractive_index_at_589_nm_by_polarisation": {"perpendicular to the ab plane": 2.31, "along b": 2.41, "along a": 2.42}, "birefringence_at_long_wavelengths": 0.077, "birefringence_at_589_nm": 0.107, "abbe_number": 11, "onset_of_direct_absorption_at_1_per_μm_eV": 3.19, "onset_above_band_gap_eV": 0.41, "onset_of_direct_absorption_at_10_per_μm_eV": 3.36, "direct_absorption_at_589_nm_per_μm": 0, "efficiency_of_an_ideal_solar_cell_0.5_μm_thick_by_direct_absorption_percent": 2.6}, "ground_state": {"method": "r²SCAN+rVV10", "program": "our DFT code", "energy_above_hull_meV_per_atom": 8, "magnetic_order_without_4f_moments": "none"}, "notes_on_the_results": {"notes": ["Every transition is moved up by 0.52 eV, which makes the least direct gap 3.08 eV, as in HSE06. The band gap in HSE06 is 2.79 eV, and without phonons nothing is absorbed between the two.", "The transition across r²SCAN+rVV10's least direct gap, at a point near k = (0.5, 0.34, −0.49), is weak: its Kane energy 2|p|²/m is 0.02 eV, as a mean over polarisations. The first transition at that point whose mean Kane energy is 1 eV or more lies 0.19 eV higher.", "The polarisations' onsets lie close together: their spread, from where one reaches 1 per μm to where all do, is 0.03 eV.", "Up to 10 eV, the mean ε₂, smoothed by 0.1 eV, has peaks of 5.8 at 4.1 eV and 7.7 at 6.4 eV.", "Sunlight (AM1.5G) offers 3.2 mA/cm² above the band gap of 2.79 eV, of which a film 500 nm thick on a mirror, with no reflection at its front, absorbs 1.1 by direct transitions. With only the radiative loss of a perfect absorber with that gap, a film's efficiency would be 2.6%.", "Spin–orbit coupling, which is left out, narrows the least direct gap by an estimated 0.09 eV, and may move the onsets by as much.", "The remaining notes are on the crystal's structure and ground state.", "The ground state's band edges weren't searched for again with spin–orbit coupling, so its gap with that may be too wide."]}, "run_times": {"this_property": ["Our DFT code, HSE06 single point with band energies (12 atoms, 3×3×3 k-mesh, bands at 7 k-points): 4.4 min on 32 vCPUs (Intel Xeon).", "Our DFT code, r²SCAN+rVV10 single point with independent-particle optics, 2 runs (12 atoms, 45 k-points): 1.8 min (1 k-point for the optics, 51 empty bands) and 28 min (94 empty bands, k·p interpolation between the k-points) on 4 vCPUs (Intel Xeon).", "Together these used 4.3 vCPU-hours."]}}